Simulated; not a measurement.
{"formula": "CaVO3", "space_group": "C2/m", "property": "surface energy and work function", "of": {"face": "(1 1 -1)", "terminations": ["half a plane of CaO, with O at 0.19 Å beneath it as cut", "half a plane of CaO, with O at 0.14 Å beneath it as cut"]}, "method": {"name": "r²SCAN on a slab", "program": "dft", "known_error": "In our r²SCAN tests on four faces of Fe and Ni, work functions were 0.25 to 1.0 eV too low, and Fe's mean surface energy matched measurement; other magnets' are untested."}, "notes": ["The slab was started in the crystal's magnetic order, and no other was tried at the face.", "The surface stress is rough: in our test on one face of a metal, it went from 0.8 to 1.9 N/m with the mesh and the thickness.", "The moments are sizes, for each element's outermost atoms, however deep those lie. Each is within a sphere whose radius is about 0.4 of its atom's shortest bond, so a change in that bond at the face changes the value by that alone.", "The cut leaves half of one plane on each side, and a face that ends in a whole plane can have very different values.", "The cut breaks 32.5 Ca–O (2.44 to 2.90 Å) and 12.2 V–O (1.89 to 1.92 Å) bonds per nm², for the two new faces together.", "The slab's two sides differ, so its energy and stress are their means, and any pair of numbers is in the order of the terminations.", "The slab's atoms weren't shaken in DFT, so any distortion that orders the orbitals at the face may have been missed. In our tests with a U on six faces whose ions have a choice of orbitals, shaking lowered two surface energies, by 12 and 23%.", "The slab is bare and stoichiometric. A learned potential (PET-OMat) chose its cut and starting positions, from which r²SCAN relaxed it, with its middle held. A reconstruction may have been missed, and no other thickness was tried.", "The remaining notes are on the crystal's structure and ground state.", "Without a U, r²SCAN can turn an insulating oxide or halide with moments into a metal.", "r²SCAN can give a metal moments that are too large, or that the real one lacks, and can choose the wrong order."], "caution": "Some of these results are doubtful; see the notes after them.", "structure": {"cell": {"a": 7.541, "b": 7.474, "c": 5.333, "beta": 134.71}, "sites": [["Ca", "4i", 0.2419, 0, 0.4929], ["V", "4e", 0.25, 0.25, 0], ["O", "4g", 0, 0.21, 0], ["O", "4h", 0, 0.214, 0.5], ["O", "4i", 0.3212, 0, 0.0666]], "relaxed_in": "r²SCAN", "starting_structure": "a calculated one from the Alexandria database", "slab": {"atoms": 60, "thickness_A": 13.0, "surface_cell": {"a": 5.33, "b": 9.24, "gamma": 89.3}}}, "values": {"mean_surface_energy_J_per_m2": 1.27, "work_function_eV": [4.2, 3.35], "mean_tensile_surface_stress_averaged_over_directions_N_per_m": -2.0, "outer_atoms_move_out_from_slab_middle_A": [{"O": -0.33, "Ca": -0.13}, {"O": -0.16, "Ca": 0.08}], "moment_within_spheres_of_topmost_atoms_μB": [{"V": {"least": 0.06, "greatest": 0.55}}, {"V": 0.3}], "their_moment_within_spheres_in_the_crystal_μB": [{"V": 0.8}, {"V": 0.82}]}, "ground_state": {"method": "r²SCAN", "program": "dft", "energy_above_hull_meV_per_atom": 7, "magnetic_order": "ferromagnetic"}, "notes_on_the_results": {"notes": ["Relaxing moves O atoms by up to 2.4 Å, so the values are of a face that has rearranged, and may no longer end as it was cut.", "In r²SCAN+U (U = 1 eV on V) the crystal has a gap of 0.21 eV. Here it's relaxed and cut without the U, which our slabs keep only for closed shells, or for magnets with a clear gap. The slab's d or f electrons may still have settled in other orbitals than the crystal's, which isn't checked directly.", "Another cut of this face gives 1.22 J/m², as the mean of its two sides.", "The remaining notes are on the crystal's structure and ground state.", "The crystal's structure is within 0.1 Å of space group Imma.", "The crystal's relaxation began in space group P-1 with 10 atoms in the primitive cell, and ended within 0.03 Å of the higher symmetry of space group C2/m.", "The crystal lies 7 meV per atom above another structure of this formula, one from the Materials Project in space group Pnma."]}, "run_times": {"this_property": ["The learned potential PET-OMat, first guess at the structure, which DFT may not use (10 atoms): 8 s on 4 vCPUs (AMD EPYC).", "The learned potential PET-OMat, screening and relaxations of candidate slabs, 3 runs (at most 96 atoms): from 3.1 min (1 face) to 4.5 min (12 faces) on 16 vCPUs (AMD EPYC), summing to 12 min.", "r²SCAN relaxation in a fixed cell, 6 runs (spin-polarised, cell with vacuum): from 2.6 min (30 atoms, 49 k-points, 9 steps) to 7.8 min (60 atoms, 28 k-points, 13 steps) on 16 vCPUs (AMD EPYC), summing to 33 min.", "r²SCAN single point, 11 runs (spin-polarised): from 64 s (10 atoms, 1,815 k-points) to 8.3 min (60 atoms, 66 k-points, cell with vacuum) on 16 vCPUs (AMD EPYC), summing to 41 min.", "Together these used 23 vCPU-hours.", "These runs were for 6 cuts of its faces together."]}}